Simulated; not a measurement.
{"formula": "Y2FeIr4Ge3", "space_group": "P-4m2", "property": "magnetic ground state among collinear orders", "method": {"name": "r²SCAN", "program": "dft", "known_error": "On metals of V to Ni other than oxides and halides in our tests, it told rightly whether a magnet has a net moment or is an antiferromagnet in 82 of 96, made strong magnets' net moments 14% too large on average, and gave moments to 13 of 22 that have no magnetic order. Its competing phases and elements may have used any of our builds. Put on one zero, their energies agreed within 0.13 meV per atom in nine of ten, but about one magnetic run in fifty ended in another state."}, "notes": ["The moments are spins alone, and a site's is that within a sphere whose radius is about 0.4 of its atom's shortest bond.", "The values with spin–orbit coupling rest on a further run, with no atom moved and the spins started along c. All the others leave it out.", "r²SCAN puts the magnetic metals Cr, Fe and Co too low in energy beside many of their compounds, so one that has been made can seem unstable, most of all where that element is among its competing phases.", "Plain r²SCAN's moments in the antiferromagnetic metals that we tested were about right where the measured ones are large, but 1 to 2 μB too high where those are about 2 μB or less. Plain r²SCAN also gives moments, small or large, to many metals that have no magnetic order."], "caution": "Some of these results are doubtful; see the notes after them.", "structure": {"cell": {"a": 4.135, "c": 10.228}, "sites": [["Y", "2g", 0, 0.5, 0.2513], ["Fe", "1a", 0, 0, 0], ["Ir", "1c", 0.5, 0.5, 0.5], ["Ir", "1d", 0, 0, 0.5], ["Ir", "2g", 0, 0.5, 0.8684], ["Ge", "1b", 0.5, 0.5, 0], ["Ge", "2g", 0, 0.5, 0.6328]], "relaxed_in": "r²SCAN", "starting_structure": "a calculated one from the Alexandria database"}, "values": {"magnetic_order": "antiferromagnetic", "kind_of_order_is_decided_in_this_method": true, "net_moment_μB_per_formula_unit": 0.0, "site_moments_μB": {"Fe": [2.95, -2.95]}, "with_spin_orbit": {"sizes_of_spin_moments_μB": {"Fe": 2.95}}, "without_it_on_the_same_k_points": {"sizes_of_spin_moments_μB": {"Fe": 2.96}}, "list_of_orders": [{"order": "the ground state's order (spins opposed in all of the Fe–Fe pairs at 4.13 Å and all at 10.27 Å)", "energy_meV_per_magnetic_atom": -109}, {"order": "spins opposed in all of the Fe–Fe pairs at 4.13 Å and half at 10.27 Å", "energy_meV_per_magnetic_atom": -100}, {"order": "spins opposed in all of the Fe–Fe pairs at 4.13 Å and none at 10.27 Å", "energy_meV_per_magnetic_atom": -90}, {"order": "spins opposed in half of the Fe–Fe pairs at 4.13 Å and all at 10.27 Å", "energy_meV_per_magnetic_atom": -64}, {"order": "parallel spins", "energy_meV_per_magnetic_atom": 0}]}, "ground_state": {"method": "r²SCAN", "program": "dft", "energy_above_hull_meV_per_atom": 48}, "notes_on_the_results": {"notes": ["By their coarse meshes of k-points, the list's energies can be several meV off.", "Spins are opposed in all of the Fe–Fe pairs at 4.14 Å and in none at 5.85 Å. The spins form alternating (111) layers, 2.8 Å apart.", "This is the lowest state found from eight collinear starts. The list's distances and energies, per Fe, are from rougher runs with fewer k-points, on the structure relaxed from parallel spins. With the two compared states relaxed and with the full k-points, this state lies 125 meV per Fe below parallel spins. The list leaves out further states, from −47 up."]}}